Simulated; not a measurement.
{"formula": "Ni14SnSb", "space_group": "P4/mmm", "property": "orbital make-up of the electronic states", "method": {"name": "r²SCAN, with Löwdin's projections of the states", "program": "our DFT code", "known_error": "In our tests on 61 crystals, our DFT code and VASP agreed within 0.05 eV on a centre and 1 point on a share nine times in ten, but another choice of orbitals often changes a share by 10 to 60% of itself, and typically moves a centre by 0.1 eV, or by 0.3 for an early metal's d and 0.7 for a metal's p."}, "notes": ["Our DFT code projects the states on free atoms' orbitals, made orthogonal by Löwdin's method, and our own script averages over energy, so counts and shares are approximate.", "A shell's centre is the mean energy of the middle 80% of its filled states, over all its element's atoms, and its marks are the means around their 10% and 90% points. Its count includes its share of the bonds, so a formally empty shell has one too.", "Energies are from the Fermi level, and states are counted down to −12 eV, or −17 for Sn 5s, Sn 5p, Sb 5s and Sb 5p. A shell may have gaps between its marks, so its centre is a mean and needn't be a level. Weight in a distant band can pull a mark far out, and the centre too.", "Densities of states are of both spins, and are converged to about 5%, except beside narrow peaks and in dips. Those at the Fermi level are averaged over about 0.1 eV, so beside a steep edge they take in its tail.", "The rest of the states lies in shells that aren't named, such as most elements' outer s, or in no orbital, as between the atoms. Most metals' empty p shells aren't projected on, so their neighbours' counts and shares take in part of that weight.", "These states are calculated without spin–orbit coupling, which would split Sb 5p and Sn 5p.", "The remaining notes are on the crystal's structure and ground state.", "r²SCAN can give a metal moments that are too large, or that the real one lacks, and can choose the wrong order."], "caution": "The crystal's structure or ground state is in some doubt; see the notes after the results.", "structure": {"cell": {"a": 5.104, "c": 7.118}, "sites": [["Ni", "1a", 0, 0, 0], ["Ni", "1c", 0.5, 0.5, 0], ["Ni", "2e", 0, 0.5, 0.5], ["Ni", "2f", 0, 0.5, 0], ["Ni", "8r", 0.2504, 0.2504, 0.2324], ["Sn", "1b", 0, 0, 0.5], ["Sb", "1d", 0.5, 0.5, 0.5]], "relaxed_in": "r²SCAN", "starting_structure": "a calculated one from the Alexandria database"}, "values": {"filled_shells": {"Ni 3d": {"electrons_per_atom": 8.8, "centre_eV": -2.19, "lower_mark_eV": -4.1, "upper_mark_eV": -0.7}, "Sn 5s": {"electrons_per_atom": 1.4, "centre_eV": -8.88, "lower_mark_eV": -10.5, "upper_mark_eV": -3.8}, "Sn 5p": {"electrons_per_atom": 3.1, "centre_eV": -4.7, "lower_mark_eV": -7.4, "upper_mark_eV": -1.8}, "Sb 5s": {"electrons_per_atom": 1.6, "centre_eV": -11.03, "lower_mark_eV": -12.5, "upper_mark_eV": -4.4}, "Sb 5p": {"electrons_per_atom": 3.6, "centre_eV": -5.4, "lower_mark_eV": -7.7, "upper_mark_eV": -2.2}}, "states_at_the_fermi_level_per_eV_per_atom": 0.95, "mean_states_per_eV_per_atom_in_ranges_from_the_fermi_level": {"−1.5 to 0 eV": 1.8, "−0.3 to 0 eV": 0.87, "0 to 0.3 eV": 1.27, "0 to 1.5 eV": 0.57}, "shares_at_the_fermi_level_percent": {"Ni 3d": 89, "Sb 5p": 1, "Sn 5p": 1, "Sn 5s": 1, "Sb 5s": 1, "the rest": 7}, "states_at_the_fermi_level_per_eV_per_atom_of_its_element": {"Ni 3d": 0.97, "Sn 5s": 0.086, "Sn 5p": 0.22, "Sb 5s": 0.081, "Sb 5p": 0.22}}, "ground_state": {"method": "r²SCAN", "program": "our DFT code", "energy_above_hull_meV_per_atom": 50, "magnetic_order": "antiferromagnetic", "kind_of_order_is_decided_in_this_method": false}, "notes_on_the_results": {"notes": ["Within 1.5 eV of the Fermi level the density of states, per eV and atom and averaged over about 0.1 eV, is highest (3.13) at −1.20 eV. Within 1.5 eV of the Fermi level it is lowest (0.33) at +1.45 eV.", "The remaining notes are on the crystal's structure and ground state.", "The magnetic order is undecided, since the lowest states are too close to rank with confidence."]}, "run_times": {"this_property": ["Our DFT code, r²SCAN single point with density of states (32 atoms, 147 k-points, 845-point k-mesh for the density of states, spin-polarised): 2.6 min on 16 vCPUs (Intel Xeon)."]}}